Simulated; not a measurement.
{"formula": "CrFeAs", "space_group": "F-43m", "property": "orbital make-up of the electronic states", "method": {"name": "r²SCAN, with Löwdin's projections of the states", "program": "our DFT code", "known_error": "In our tests on 61 crystals, our DFT code and VASP agreed within 0.05 eV on a centre and 1 point on a share nine times in ten, but another choice of orbitals often changes a share by 10 to 60% of itself, and typically moves a centre by 0.1 eV, or by 0.3 for an early metal's d and 0.7 for a metal's p."}, "notes": ["Our DFT code projects the states on free atoms' orbitals, made orthogonal by Löwdin's method, and our own script averages over energy, so counts and shares are approximate.", "A shell's centre is the mean energy of the middle 80% of its filled states, over all its element's atoms, and its marks are the means around their 10% and 90% points. Its count includes its share of the bonds, so a formally empty shell has one too.", "Energies are from the Fermi level, and states are counted down to −12 eV, or −17 for Cr 3d, As 4s and As 4p. A shell may have gaps between its marks, so its centre is a mean and needn't be a level. Weight in a distant band can pull a mark far out, and the centre too.", "Densities of states are of both spins, and are converged to about 5%, except beside narrow peaks and in dips. Those at the Fermi level are averaged over about 0.1 eV, so beside a steep edge they take in its tail.", "The rest of the states lies in shells that aren't named, such as most elements' outer s, or in no orbital, as between the atoms. Most metals' empty p shells aren't projected on, so their neighbours' counts and shares take in part of that weight.", "The remaining notes are on the crystal's structure and ground state.", "r²SCAN puts the magnetic metals Cr, Fe and Co too low in energy beside many of their compounds, so one that has been made can seem unstable, most of all where that element is among its competing phases.", "r²SCAN can give a metal moments that are too large, or that the real one lacks, and can choose the wrong order.", "r²SCAN's large moments on Cr made several metals' volumes over 5% too large in our tests."], "caution": "The crystal's structure or ground state is in some doubt; see the notes after the results.", "structure": {"cell": {"a": 5.667}, "sites": [["Cr", "4a", 0, 0, 0], ["Fe", "4c", 0.25, 0.25, 0.25], ["As", "4b", 0.5, 0.5, 0.5]], "relaxed_in": "r²SCAN", "starting_structure": "a calculated one from the Open Quantum Materials Database"}, "values": {"filled_shells": {"Cr 3d": {"electrons_per_atom": 5.0, "centre_eV": -2.47, "lower_mark_eV": -4.9, "upper_mark_eV": -0.8}, "Fe 3d": {"electrons_per_atom": 6.8, "centre_eV": -3.09, "lower_mark_eV": -4.9, "upper_mark_eV": -1.0}, "As 4s": {"electrons_per_atom": 1.6, "centre_eV": -12.1, "lower_mark_eV": -12.8, "upper_mark_eV": -7.4}, "As 4p": {"electrons_per_atom": 4.0, "centre_eV": -4.38, "lower_mark_eV": -6.3, "upper_mark_eV": -1.5}}, "states_at_the_fermi_level_per_eV_per_atom": 0.44, "mean_states_per_eV_per_atom_in_ranges_from_the_fermi_level": {"−1.5 to 0 eV": 0.59, "−0.3 to 0 eV": 0.48, "0 to 0.3 eV": 0.62, "0 to 1.5 eV": 0.75}, "shares_at_the_fermi_level_percent": {"Fe 3d": 54, "Cr 3d": 29, "As 4p": 9, "As 4s": 1, "the rest": 7}, "states_at_the_fermi_level_per_eV_per_atom_of_its_element": {"Cr 3d": 0.38, "Fe 3d": 0.72, "As 4s": 0.014, "As 4p": 0.12}}, "ground_state": {"method": "r²SCAN", "program": "our DFT code", "energy_above_hull_meV_per_atom": 225, "magnetic_order": "ferrimagnetic"}, "notes_on_the_results": {"notes": ["Within 1.5 eV of the Fermi level the density of states, per eV and atom and averaged over about 0.1 eV, is highest (1.04) at +1.45 eV. Within 1.5 eV of the Fermi level it is lowest (0.44) at the Fermi level.", "The remaining notes are on the crystal's structure and ground state.", "Another structure of this formula, one built by analogy with a form of CrFeP, in space group Pnma, lies 113 meV per atom below the crystal."]}, "run_times": {"this_property": ["Our DFT code, r²SCAN single point with density of states (3 atoms, 11×11×11 k-mesh, 20×20×20 k-mesh for the density of states, spin-polarised): 31 s on 4 vCPUs (AMD EPYC)."]}}